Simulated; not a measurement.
{"formula": "Zn(BF4)2", "space_group": "C2/c", "property": "infrared spectrum", "method": {"name": "r²SCAN+rVV10, from the harmonic vibrations at Γ and the Born charges, with the response to a field in r²SCAN", "program": "dft", "known_error": "In our tests of r²SCAN on 200 measured infrared and Raman lines of 41 crystals, half of the frequencies were within 1.6% and nine in ten within 7%, soft ones worst, but no intensity was compared with a measurement."}, "notes": ["By symmetry, the optical modes are 16Ag + 17Bg, seen in Raman spectra alone; and 15Au + 15Bu, seen in infrared spectra alone.", "Only a few kinds of bond are examined in naming a mode's motion, so it may also stretch others.", "The lines are at their harmonic, transverse frequencies. Stability away from Γ wasn't calculated. Intensities are areas, averaged over directions and for a mole of the formula as it's written. A relative one has the largest as 100, and is null where symmetry forbids the line. Brackets give the direction of the field that is absorbed. Only the main shares of the kinetic energy are given.", "The remaining notes are on the crystal's structure and ground state.", "The gap of a halide in r²SCAN+rVV10 is typically 25 to 35% too narrow, by our tests."], "caution": "The crystal's structure or ground state is in some doubt; see the notes after the results.", "structure": {"cell": {"a": 12.189, "b": 6.234, "c": 8.811, "beta": 131.39}, "sites": [["Zn", "4e", 0, -0.0259, 0.25], ["B", "8f", 0.0929, 0.258, 0.537], ["F", "8f", 0.0534, 0.2255, 0.1468], ["F", "8f", 0.096, 0.2344, 0.7019], ["F", "8f", 0.1675, 0.0789, 0.5389], ["F", "8f", 0.1484, 0.4477, 0.5459]], "relaxed_in": "r²SCAN+rVV10", "starting_structure": "a calculated one from the Alexandria database"}, "values": {"infrared_active_lines": 30, "strongest_line_cm-1": 948, "its_intensity_km_per_mol": 1220, "total_intensity_km_per_mol": 4133, "highest_polar_longitudinal_frequency_cm-1": 1334, "lines": [{"frequency_cm-1": 54, "symmetry": "Bg", "relative_intensity": null, "raman_active": true, "kinetic_energy": "Zn 53%, F 44%"}, {"frequency_cm-1": 61, "symmetry": "Bu (⊥ b)", "relative_intensity": 0, "raman_active": false, "kinetic_energy": "F 60%, Zn 31%"}, {"frequency_cm-1": 66, "symmetry": "Ag", "relative_intensity": null, "raman_active": true, "kinetic_energy": "F 88%", "motion": "turns BF₄ groups"}, {"frequency_cm-1": 74, "symmetry": "Bg", "relative_intensity": null, "raman_active": true, "kinetic_energy": "F 85%", "motion": "turns BF₄ groups"}, {"frequency_cm-1": 83, "symmetry": "Ag", "relative_intensity": null, "raman_active": true, "kinetic_energy": "F 68%, Zn 27%"}, {"frequency_cm-1": 84, "symmetry": "Bg", "relative_intensity": null, "raman_active": true, "kinetic_energy": "F 81%"}, {"frequency_cm-1": 89, "symmetry": "Au (∥ b)", "relative_intensity": 0, "raman_active": false, "kinetic_energy": "F 82%", "motion": "shifts BF₄ groups"}, {"frequency_cm-1": 104, "symmetry": "Ag", "relative_intensity": null, "raman_active": true, "kinetic_energy": "F 79%", "motion": "shifts BF₄ groups"}, {"frequency_cm-1": 106, "symmetry": "Bu (⊥ b)", "relative_intensity": 0, "raman_active": false, "kinetic_energy": "F 93%", "motion": "turns BF₄ groups"}, {"frequency_cm-1": 110, "symmetry": "Bg", "relative_intensity": null, "raman_active": true, "kinetic_energy": "F 62%, Zn 32%"}, {"frequency_cm-1": 128, "symmetry": "Bg", "relative_intensity": null, "raman_active": true, "kinetic_energy": "F 90%", "motion": "shifts BF₄ groups"}, {"frequency_cm-1": 128, "symmetry": "Au (∥ b)", "relative_intensity": 0, "raman_active": false, "kinetic_energy": "F 96%", "motion": "turns BF₄ groups"}, {"frequency_cm-1": 142, "symmetry": "Ag", "relative_intensity": null, "raman_active": true, "kinetic_energy": "F 86%"}, {"frequency_cm-1": 144, "symmetry": "Bu (⊥ b)", "relative_intensity": 0, "raman_active": false, "kinetic_energy": "F 88%", "motion": "turns BF₄ groups"}, {"frequency_cm-1": 144, "symmetry": "Au (∥ b)", "relative_intensity": 0, "raman_active": false, "kinetic_energy": "F 88%", "motion": "turns BF₄ groups"}, {"frequency_cm-1": 165, "symmetry": "Au (∥ b)", "relative_intensity": 0, "raman_active": false, "kinetic_energy": "F 92%"}, {"frequency_cm-1": 172, "symmetry": "Ag", "relative_intensity": null, "raman_active": true, "kinetic_energy": "F 94%", "motion": "turns BF₄ groups"}, {"frequency_cm-1": 177, "symmetry": "Bg", "relative_intensity": null, "raman_active": true, "kinetic_energy": "F 89%"}, {"frequency_cm-1": 183, "symmetry": "Bu (⊥ b)", "relative_intensity": 3, "raman_active": false, "kinetic_energy": "F 81%, Zn 17%", "motion": "turns BF₄ groups"}, {"frequency_cm-1": 212, "symmetry": "Au (∥ b)", "relative_intensity": 0, "raman_active": false, "kinetic_energy": "F 93%", "motion": "turns BF₄ groups"}, {"frequency_cm-1": 221, "symmetry": "Bg", "relative_intensity": null, "raman_active": true, "kinetic_energy": "F 69%, Zn 27%", "motion": "stretches Zn–F"}, {"frequency_cm-1": 222, "symmetry": "Ag", "relative_intensity": null, "raman_active": true, "kinetic_energy": "F 74%, Zn 20%", "motion": "shifts BF₄ groups"}, {"frequency_cm-1": 231, "symmetry": "Bu (⊥ b)", "relative_intensity": 11, "raman_active": false, "kinetic_energy": "F 55%, Zn 44%"}, {"frequency_cm-1": 242, "symmetry": "Ag", "relative_intensity": null, "raman_active": true, "kinetic_energy": "F 75%, Zn 18%"}, {"frequency_cm-1": 245, "symmetry": "Bu (⊥ b)", "relative_intensity": 2, "raman_active": false, "kinetic_energy": "F 64%, Zn 31%", "motion": "stretches Zn–F"}, {"frequency_cm-1": 279, "symmetry": "Au (∥ b)", "relative_intensity": 6, "raman_active": false, "kinetic_energy": "Zn 50%, F 46%", "motion": "stretches Zn–F"}, {"frequency_cm-1": 297, "symmetry": "Bg", "relative_intensity": null, "raman_active": true, "kinetic_energy": "Zn 48%, F 48%", "motion": "stretches Zn–F"}, {"frequency_cm-1": 324, "symmetry": "Ag", "relative_intensity": null, "raman_active": true, "kinetic_energy": "F 100%", "motion": "bends BF₄ groups"}, {"frequency_cm-1": 327, "symmetry": "Bg", "relative_intensity": null, "raman_active": true, "kinetic_energy": "F 98%", "motion": "bends BF₄ groups"}, {"frequency_cm-1": 337, "symmetry": "Au (∥ b)", "relative_intensity": 0, "raman_active": false, "kinetic_energy": "F 99%", "motion": "bends BF₄ groups"}, {"frequency_cm-1": 338, "symmetry": "Bu (⊥ b)", "relative_intensity": 0, "raman_active": false, "kinetic_energy": "F 99%", "motion": "bends BF₄ groups"}, {"frequency_cm-1": 413, "symmetry": "Bg", "relative_intensity": null, "raman_active": true, "kinetic_energy": "F 97%", "motion": "bends BF₄ groups"}, {"frequency_cm-1": 427, "symmetry": "Ag", "relative_intensity": null, "raman_active": true, "kinetic_energy": "F 94%", "motion": "bends BF₄ groups"}, {"frequency_cm-1": 441, "symmetry": "Bu (⊥ b)", "relative_intensity": 6, "raman_active": false, "kinetic_energy": "F 95%", "motion": "bends BF₄ groups"}, {"frequency_cm-1": 453, "symmetry": "Au (∥ b)", "relative_intensity": 0, "raman_active": false, "kinetic_energy": "F 99%", "motion": "bends BF₄ groups"}, {"frequency_cm-1": 489, "symmetry": "Au (∥ b)", "relative_intensity": 0, "raman_active": false, "kinetic_energy": "F 95%", "motion": "bends BF₄ groups"}, {"frequency_cm-1": 493, "symmetry": "Bu (⊥ b)", "relative_intensity": 1, "raman_active": false, "kinetic_energy": "F 93%", "motion": "bends BF₄ groups"}, {"frequency_cm-1": 497, "symmetry": "Bu (⊥ b)", "relative_intensity": 0, "raman_active": false, "kinetic_energy": "F 90%", "motion": "bends BF₄ groups"}, {"frequency_cm-1": 499, "symmetry": "Bg", "relative_intensity": null, "raman_active": true, "kinetic_energy": "F 95%", "motion": "bends BF₄ groups"}, {"frequency_cm-1": 501, "symmetry": "Ag", "relative_intensity": null, "raman_active": true, "kinetic_energy": "F 95%", "motion": "bends BF₄ groups"}, {"frequency_cm-1": 503, "symmetry": "Au (∥ b)", "relative_intensity": 1, "raman_active": false, "kinetic_energy": "F 90%", "motion": "bends BF₄ groups"}, {"frequency_cm-1": 511, "symmetry": "Bg", "relative_intensity": null, "raman_active": true, "kinetic_energy": "F 91%", "motion": "bends BF₄ groups"}, {"frequency_cm-1": 513, "symmetry": "Ag", "relative_intensity": null, "raman_active": true, "kinetic_energy": "F 91%", "motion": "bends BF₄ groups"}, {"frequency_cm-1": 570, "symmetry": "Bu (⊥ b)", "relative_intensity": 2, "raman_active": false, "kinetic_energy": "F 93%", "motion": "bends BF₄ groups"}, {"frequency_cm-1": 575, "symmetry": "Au (∥ b)", "relative_intensity": 4, "raman_active": false, "kinetic_energy": "F 93%", "motion": "bends BF₄ groups"}, {"frequency_cm-1": 576, "symmetry": "Bg", "relative_intensity": null, "raman_active": true, "kinetic_energy": "F 93%", "motion": "bends BF₄ groups"}, {"frequency_cm-1": 588, "symmetry": "Ag", "relative_intensity": null, "raman_active": true, "kinetic_energy": "F 95%", "motion": "bends BF₄ groups"}, {"frequency_cm-1": 752, "symmetry": "Bu (⊥ b)", "relative_intensity": 4, "raman_active": false, "kinetic_energy": "F 96%", "motion": "stretches B–F symmetrically"}, {"frequency_cm-1": 754, "symmetry": "Au (∥ b)", "relative_intensity": 6, "raman_active": false, "kinetic_energy": "F 97%", "motion": "stretches B–F symmetrically"}, {"frequency_cm-1": 754, "symmetry": "Bg", "relative_intensity": null, "raman_active": true, "kinetic_energy": "F 96%", "motion": "stretches B–F symmetrically"}, {"frequency_cm-1": 762, "symmetry": "Ag", "relative_intensity": null, "raman_active": true, "kinetic_energy": "F 97%", "motion": "stretches B–F symmetrically"}, {"frequency_cm-1": 920, "symmetry": "Ag", "relative_intensity": null, "raman_active": true, "kinetic_energy": "B 79%, F 21%", "motion": "stretches B–F antisymmetrically"}, {"frequency_cm-1": 931, "symmetry": "Bu (⊥ b)", "relative_intensity": 72, "raman_active": false, "kinetic_energy": "B 79%, F 20%", "motion": "stretches B–F antisymmetrically"}, {"frequency_cm-1": 935, "symmetry": "Bg", "relative_intensity": null, "raman_active": true, "kinetic_energy": "B 81%, F 19%", "motion": "stretches B–F antisymmetrically"}, {"frequency_cm-1": 948, "symmetry": "Bu (⊥ b)", "relative_intensity": 100, "raman_active": false, "kinetic_energy": "B 80%, F 19%", "motion": "stretches B–F antisymmetrically"}, {"frequency_cm-1": 950, "symmetry": "Au (∥ b)", "relative_intensity": 19, "raman_active": false, "kinetic_energy": "B 77%, F 23%", "motion": "stretches B–F antisymmetrically"}, {"frequency_cm-1": 960, "symmetry": "Ag", "relative_intensity": null, "raman_active": true, "kinetic_energy": "B 81%, F 18%", "motion": "stretches B–F antisymmetrically"}, {"frequency_cm-1": 973, "symmetry": "Bg", "relative_intensity": null, "raman_active": true, "kinetic_energy": "B 79%, F 21%", "motion": "stretches B–F antisymmetrically"}, {"frequency_cm-1": 1032, "symmetry": "Au (∥ b)", "relative_intensity": 0, "raman_active": false, "kinetic_energy": "B 81%, F 19%", "motion": "stretches B–F antisymmetrically"}, {"frequency_cm-1": 1244, "symmetry": "Ag", "relative_intensity": null, "raman_active": true, "kinetic_energy": "B 76%, F 24%", "motion": "stretches B–F antisymmetrically"}, {"frequency_cm-1": 1250, "symmetry": "Au (∥ b)", "relative_intensity": 77, "raman_active": false, "kinetic_energy": "B 75%, F 25%", "motion": "stretches B–F antisymmetrically"}, {"frequency_cm-1": 1250, "symmetry": "Bu (⊥ b)", "relative_intensity": 20, "raman_active": false, "kinetic_energy": "B 75%, F 25%", "motion": "stretches B–F antisymmetrically"}, {"frequency_cm-1": 1262, "symmetry": "Bg", "relative_intensity": null, "raman_active": true, "kinetic_energy": "B 76%, F 24%", "motion": "stretches B–F antisymmetrically"}]}, "ground_state": {"method": "r²SCAN+rVV10", "program": "dft", "energy_above_hull_meV_per_atom": 40, "magnetic_order": "none"}, "notes_on_the_results": {"notes": ["The Born charges, as means over directions and each element's atoms, are 2.16 for Zn, 2.29 for B and −0.84 for F. A line's dipole needn't follow from the mean Born charges, since their principal values run from −1.66 to −0.46 for F.", "The remaining notes are on the crystal's structure and ground state.", "The crystal lies 40 meV per atom above another structure of this formula, one from our own calculations in space group P-3."]}, "run_times": {"this_property": ["r²SCAN+rVV10 finite-difference Γ-point phonons with their ground state (22 atoms, 45 k-points): 1.9 min on 16 vCPUs (AMD EPYC).", "r²SCAN DFPT permittivity and Born charges with their ground state (22 atoms, 45 k-points, further k-points of its own for the field's response): 13 s on 16 vCPUs (AMD EPYC).", "Together these used 35 vCPU-minutes."]}}